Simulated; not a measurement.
{"formula": "CaMgSi2O6", "space_group": "C2/c", "property": "relaxed structure and ground state", "method": {"name": "r²SCAN+rVV10", "program": "dft", "in_general": "The crystal is relaxed with density functional theory in a plane-wave PAW code, using r²SCAN+rVV10, with spin. That is r²SCAN, a meta-GGA functional, with the nonlocal rVV10 term for dispersion forces. DFT starts from a learned potential's guess (PET-MAD or PET-OMat) where that lies near the starting structure, and from the starting structure too where the guess goes far. A few collinear magnetic orders are tried wherever a moment survives, and the relaxation keeps the starting symmetry unless such an order lowers it. All this is at 0 K, for perfectly ordered crystals, without zero-point energy, spin–orbit coupling or a Hubbard U."}, "values": {"volume_Å3_per_atom": 10.87, "density_g_per_cm3": 3.31, "formation_energy_eV_per_atom": -3.247, "cohesive_energy_eV_per_atom": 6.32, "band_gap_eV": 5.96, "least_direct_gap_eV": 5.96, "magnetic_order": "none"}, "structure": {"cell": {"a": 9.723, "b": 8.865, "c": 5.239, "beta": 105.76}, "sites": [["Ca", "4e", 0, 0.1981, 0.25], ["Mg", "4e", 0, 0.5908, 0.25], ["Si", "8f", 0.2136, 0.094, 0.77], ["O", "8f", 0.1154, 0.4121, 0.1423], ["O", "8f", 0.1386, 0.2517, 0.6789], ["O", "8f", 0.1487, 0.019, 0.0055]], "relaxed_in": "r²SCAN+rVV10", "starting_structure": "a measured one from the Crystallography Open Database", "before_relaxation": {"space_group": "C2/c", "cell": {"a": 9.74, "b": 8.917, "c": 5.25, "beta": 105.87}, "sites": [["Ca", "4e", 0, 0.1985, 0.25], ["Mg", "4e", 0, 0.5919, 0.25], ["Si", "8f", 0.2138, 0.0932, 0.7706], ["O", "8f", 0.1155, 0.4131, 0.1419], ["O", "8f", 0.1391, 0.2502, 0.6822], ["O", "8f", 0.1493, 0.0174, 0.0046]]}}, "measured": ["Measured at an unlisted temperature: a = 9.740 Å, b = 8.917 Å, c = 5.250 Å and β = 105.87° (Thompson and Downs, American Mineralogist, 2007; COD 1000007). The relaxed volume is 0.9% smaller. In the measured cell, the relaxed fractional coordinates put every atom within 0.03 Å of its measured place."], "notes_on_the_results": {"notes": ["Relaxed CaMgSi₂O₆: space group C2/c, 20 atoms in the primitive cell, 10.87 Å³ per atom, 3.31 g/cm³", "Neighbours: Ca has 8 O at 2.33 to 2.69 Å. Mg has 6 O (2 at 2.04, 2 at 2.06 and 2 at 2.11 Å) [MgO₆ octahedron, angles 82 to 94°]. Si has 4 O at 1.59 to 1.69 Å [SiO₄ tetrahedron, angles 104 to 118°]. O1 has 1 Si at 1.60 Å, 2 Mg at 2.06 and 2.11 Å and 1 Ca at 2.35 Å. O2 has 1 Si at 1.59 Å, 1 Mg at 2.04 Å and 1 Ca at 2.33 Å. O3 has 2 Si at 1.67 and 1.69 Å (135° apart) and 2 Ca at 2.56 and 2.69 Å. The shortest Mg–Mg distance is 3.08 Å, Ca–Si 3.08 Å, Si–Si 3.11 Å, Mg–Si 3.21 Å and Ca–Mg 3.22 Å.", "Formation energy: −3.247 eV per atom, from fcc Ca (space group Fm-3m), hcp Mg (space group P6_3/mmc), Si (space group Fd-3m) and O₂ molecules.", "Magnetism: no moments survive from a start with parallel spins.", "Band gap (r²SCAN+rVV10): 5.96 eV, direct, at Γ."]}, "run_times": {"this_calculation": ["r²SCAN+rVV10 single point, 2 runs (20 atoms): 5 s (168 k-points) and 13 s (45 k-points, spin-polarised) on 16 vCPUs (AMD EPYC).", "r²SCAN+rVV10 relaxation (20 atoms, 45 k-points, 7 steps): 18 s on 16 vCPUs (AMD EPYC).", "r²SCAN+rVV10 single point with band energies (20 atoms, 45 k-points, bands at 105 k-points): 9 s on 16 vCPUs (AMD EPYC).", "r²SCAN+rVV10 single point with band energies (20 atoms, 45 k-points, bands at 6 k-points): 25 s on 4 vCPUs (AMD EPYC).", "Together these used 14 vCPU-minutes."]}}